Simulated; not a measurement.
{"formula": "TiSnSe4", "space_group": "P2/m", "property": "orbital make-up of the electronic states", "method": {"name": "r²SCAN+rVV10, with Löwdin's projections of the states", "program": "our DFT code", "known_error": "In our tests on 61 crystals, our DFT code and VASP agreed within 0.05 eV on a centre and 1 point on a share nine times in ten, but another choice of orbitals often changes a share by 10 to 60% of itself, and typically moves a centre by 0.1 eV, or by 0.3 for an early metal's d and 0.7 for a metal's p."}, "notes": ["Our DFT code projects the states on free atoms' orbitals, made orthogonal by Löwdin's method, and our own script averages over energy, so counts and shares are approximate.", "A shell's centre is the mean energy of the middle 80% of its filled states, over all its element's atoms, and its marks are the means around their 10% and 90% points. Its count includes its share of the bonds, so a formally empty shell has one too.", "Energies are from the Fermi level, and states are counted down to −17 eV. A shell may have gaps between its marks, so its centre is a mean and needn't be a level. Weight in a distant band can pull a mark far out, and the centre too.", "Densities of states are of both spins, and are converged to about 5%, except beside narrow peaks and in dips. Those at the Fermi level are averaged over about 0.1 eV, so beside a steep edge they take in its tail.", "The rest of the states lies in shells that aren't named, such as most elements' outer s, or in no orbital, as between the atoms. Most metals' empty p shells aren't projected on, so their neighbours' counts and shares take in part of that weight.", "These states are calculated without spin–orbit coupling, which would split Se 4p and Sn 5p."], "values": {"filled_shells": {"Ti 3d": {"electrons_per_atom": 2.5, "centre_eV": -2.44, "lower_mark_eV": null, "upper_mark_eV": -0.9}, "Sn 5s": {"electrons_per_atom": 1.3, "centre_eV": -7.79, "lower_mark_eV": -13.6, "upper_mark_eV": -4.6}, "Sn 5p": {"electrons_per_atom": 2.1, "centre_eV": null, "lower_mark_eV": null, "upper_mark_eV": -2.0}, "Se 4p": {"electrons_per_atom": 4.5, "centre_eV": -2.37, "lower_mark_eV": -4.8, "upper_mark_eV": -0.7}}, "states_at_the_fermi_level_per_eV_per_atom": 0.27, "mean_states_per_eV_per_atom_in_ranges_from_the_fermi_level": {"−1.5 to 0 eV": 0.69, "−0.3 to 0 eV": 0.4, "0 to 0.3 eV": 0.14, "0 to 1.5 eV": 0.48}, "shares_at_the_fermi_level_percent": {"Se 4p": 80, "Ti 3d": 11, "Sn 5s": 6, "Sn 5p": 1, "the rest": 2}, "states_at_the_fermi_level_per_eV_per_atom_of_its_element": {"Ti 3d": 0.18, "Sn 5s": 0.096, "Sn 5p": 0.02, "Se 4p": 0.32}}, "structure": {"cell": {"a": 6.558, "b": 3.678, "c": 6.522, "beta": 109.86}, "sites": [["Ti", "1a", 0, 0, 0], ["Sn", "1e", 0.5, 0.5, 0], ["Se", "2m", 0.2338, 0, 0.7486], ["Se", "2n", 0.2348, 0.5, 0.2457]], "relaxed_in": "r²SCAN+rVV10", "starting_structure": "a calculated one from the Alexandria database"}, "ground_state": {"method": "r²SCAN+rVV10", "program": "our DFT code", "energy_above_hull_meV_per_atom": 69, "magnetic_order": "none"}, "repeats": [{"of": "the analysis of the shells", "report": ["Where the record gives no value, any figure that this repeat has for it isn't a value either.", "Our own script projected VASP's r²SCAN+rVV10 states of our DFT code's structure on free atoms' orbitals, made orthogonal by Löwdin's method, so counts and shares are approximate.", "Filled states per atom, of the shells that this analysis covers, with their centre, and in brackets their mean energies around the 10% and the 90% mark: Ti 3d, 2.5 electrons at −2.44 eV (−6.61 to −0.93); Sn 5s, 1.3 electrons at −7.78 eV (−13.63 to −4.48); Sn 5p, 2.0 electrons at −5.67 eV (−13.03 to −2.02); Se 4p, 4.5 electrons at −2.38 eV (−4.81 to −0.66).", "Energies are from the Fermi level, and states are counted down to −17 eV. A shell may have gaps between its marks, and a little weight in a distant band can pull either one far out."]}, {"of": "the analysis of the Fermi level", "report": ["Where the record gives no value, any figure that this repeat has for it isn't a value either.", "Our own script projected VASP's r²SCAN+rVV10 states of our DFT code's structure on free atoms' orbitals, made orthogonal by Löwdin's method, so counts and shares are approximate.", "States at the Fermi level, per eV and per atom of each element: Ti 3d 0.175, Sn 5s 0.096, Sn 5p 0.020 and Se 4p 0.317. So the states there are 11% Ti 3d, 6% Sn 5s, 1% Sn 5p, 79% Se 4p and 3% in other orbitals.", "All the states, of both spins, per eV and atom: 0.267 at the Fermi level. Below it they average 0.399 over 0.3 eV and 0.689 over 1.5 eV, and above it 0.143 and 0.475.", "Within 1.5 eV of the Fermi level, and averaged over about 0.1 eV, that density is highest (1.01) at +1.35 eV. It is lowest (0.099) at +0.25 eV."]}], "notes_on_the_results": {"notes": ["Part of Sn 5p lies far down, among the s bands, which pull its lower mark down to −13.0 eV, and can pull its centre too, which comes out at −5.72 eV, so neither is given as a value.", "Part of Ti 3d lies far down, among the s bands, which pull its lower mark down to −6.7 eV, so that isn't given as a value.", "Within 1.5 eV of the Fermi level the density of states, per eV and atom and averaged over about 0.1 eV, is highest (1.01) at +1.35 eV. Within 1.5 eV of the Fermi level it is lowest (0.099) at +0.25 eV."]}, "run_times": {"this_property": ["Our DFT code, r²SCAN+rVV10 single point with density of states (6 atoms, 360 k-points, 2,178-point k-mesh for the density of states): 29 s on 16 vCPUs (AMD EPYC)."]}}